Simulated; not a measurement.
{"formula": "TaNb12In3", "space_group": "Pmmm", "property": "optical response and colour of a metal", "method": {"name": "r²SCAN", "program": "dft", "known_error": "In our tests on 21 metals, its reflectance near 633 nm missed the measured one by 4 percentage points in the median, but by 19 to 28 in copper, TiN and AuAl₂, and in an earlier test by 38 in VN."}, "notes": ["The spectrum is that of independent particles, without local fields or spin–orbit coupling. The free electrons' damping isn't calculated, but taken as 0.1 eV. The transitions between bands are smeared by 0.1 eV, and their lifetimes, which would smooth peaks and dips, are left out.", "A reflectance is a flat surface's at normal incidence, and the colour is that of its mirror reflection in daylight. They and ε are means over polarisations. The film is free-standing and has that mean ε, and the sunlight is AM1.5G. The sphere is far smaller than the wavelength, and a value for a range is a mean over photon energy.", "The lowest plasmon is taken as the first energy at which ε₁ rises through zero with an ε₂ under 2, or under 5 if that zero is sharp. The strongest peak of energy loss can lie far higher. Over 8 eV ε₁ often grazes zero, so the plasmon can be many eV wide, and another zero could have counted. Its energy hasn't been tested against measurement."], "values": {"unscreened_plasma_energy_of_free_electrons_eV": 2.87, "least_unscreened_plasma_energy_over_polarisations_eV": 2.74, "polarisation_of_plasmon_and_onset": "none, as they are those of the mean ε", "lowest_plasmon_eV": 19.51, "interband_onset_eV": null, "reflectance_percent": {"450 nm": 56, "550 nm": 59, "633 nm": 61, "650 nm": 62}, "permittivity_at_633_nm": {"ε1": -4.9, "ε2": 26}, "interband_ε2": {"0.5 eV": 131, "0.75 eV": 75, "1 eV": 51, "1.25 eV": 42, "1.5 eV": 35, "2 eV": 25, "3 eV": 18, "5 eV": 10}, "plasmonic_quality_−ε1/ε2_at_633_nm": 0.19, "colour_CIELAB": {"L*": 81, "a*": 0, "b*": 3, "C*": 3}, "sunlight_absorbed_by_an_opaque_piece_percent": 35, "daylight_through_a_10_nm_film_percent": 18, "width_of_hyperbolic_range_eV": 0.0, "absorption_of_a_small_sphere_in_water_um2_per_um3": {"400 to 700 nm": 13, "700 to 1350 nm": 3.7}, "mean_interband_ε2_from_800_to_2500_nm": 60}, "structure": {"cell": {"a": 5.279, "b": 5.327, "c": 10.583}, "sites": [["Ta", "1a", 0, 0, 0], ["Nb", "2k", 0.2417, 0.5, 0], ["Nb", "2l", 0.2473, 0.5, 0.5], ["Nb", "2s", 0.5, 0, 0.1215], ["Nb", "2s", 0.5, 0, 0.3742], ["Nb", "4u", 0, 0.2428, 0.2461], ["In", "1c", 0, 0, 0.5], ["In", "2t", 0.5, 0.5, 0.2497]], "relaxed_in": "r²SCAN", "starting_structure": "a calculated one from the Alexandria database"}, "ground_state": {"method": "r²SCAN", "program": "dft", "energy_above_hull_meV_per_atom": 4, "magnetic_order": "none"}, "notes_on_the_results": {"notes": ["The free electrons' plasma energy is 2.87 eV (3.0 along a, 2.7 along b and 2.9 along c). With the transitions between bands, the lowest plasmon lies at 19.51 eV, where the mean ε₁ rises through zero and ε₂, with the free electrons' part, is 0.43.", "The mean ε₂ of the transitions between bands is already over 1 at 0.3 eV, the lowest energy that is looked at, so no onset is given. A clear window, in which it stays under 1 just above the plasmon, is looked for only where the plasmon lies under 5 eV.", "At 633 nm, depending on the polarisation, it reflects 64% along a, 59% along b and 61% along c, a contrast of 4 points by the unrounded values.", "The absorption of a small sphere of it in water has no strong, clear peak between 0.5 and 5 eV, but rises to 51 μm² per μm³ by 5 eV. The sphere's plasmon needs ε₁ near −3.5 and a small ε₂."]}, "run_times": {"this_property": ["r²SCAN single point with independent-particle optics (16 atoms, 196 k-points, 98-point k-mesh for the optics, 259 bands, k·p interpolation between the k-points): 3.3 min on 4 vCPUs (AMD EPYC)."]}}